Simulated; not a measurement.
{"series": "Cu(Me-amd)* → Cu(CH3NC(CH3)NCH2)* + H* (Me-amd is N,N'-dimethylacetamidinate, C4H9N2) on θ-CuAl₂(001)", "what_changes": "the layer that covers the face", "about": "These values are gathered from the members' own records, and the series may have further members that aren't given here. A pair of members is compared in the methods that have both. The methods disagree on it if two put it in opposite orders, each by more than any stated margin, and it's otherwise too close to tell if one is within that margin. Signs are counted likewise. A percentage is null where the mean size is within the margin. Agreement between methods doesn't show that they're right.", "quantities": [{"quantity": "the top above the free molecule, in eV", "methods_and_checks": ["Plane-wave PAW DFT. rev-vdW-DF2 made the structures and vibrations, from starts that learned potentials proposed, and r²SCAN+rVV10, optB88-vdW and RPBE are single points on those structures. optB88-vdW is close kin to rev-vdW-DF2, so their agreement shows little. RPBE has no dispersion, so it binds large fragments too weakly, to the slab and to each other. A star marks what is adsorbed. Energies are electronic, with no zero-point energy unless they say so. PET-MAD ran with D3 dispersion. A covered cell keeps its whole layer, and no barrier to getting through that is counted. Against 15 barriers of small molecules on Ru, Rh, Ir and NiAl, derived from measurements (three are those of functionals that match molecular beams, one of them RPBE), the mean absolute error was 0.41 eV (46% of the mean size) in rev-vdW-DF2, 0.50 (55%) in r²SCAN+rVV10, 0.35 (39%) in optB88-vdW and 0.16 (18%) in RPBE. On average rev-vdW-DF2 put the 7 from the gas 0.56 eV (77%) too low, the 5 splittings on the surface 0.29 eV (31%) too low and the 3 recombinations 0.28 eV (22%) too high. In rev-vdW-DF2, 29 differences between them of over 0.2 eV (0.87 on average) were 58% off, and 86% had the right sign. So rev-vdW-DF2 missed our pass mark (0.2 eV and 25%, with differences under 50% off and 85% right in sign). RPBE met it. Trends between faces are barely tested. No measured case had a halogen, a precursor or a large ligand, or was on Mo or a silicide. That check is of clean faces. Among spectators only two values were checked, water's binding among O on Ru and CO's barrier to burning among O on Rh (with 0.44 of a layer, against the measured 0.5), and the mean absolute error was 0.18 eV (20% of the mean size) in rev-vdW-DF2, 0.33 (37%) in r²SCAN+rVV10, 0.18 (21%) in optB88-vdW and 0.27 (30%) in RPBE. These are too few for a pass."], "members": [{"member": "none", "rev-vdW-DF2": -3.74, "r²SCAN+rVV10": -4.27, "optB88-vdW": -3.85, "RPBE": -2.11}, {"member": "Me-amd*, 4 in the cell, or 2.2 a nm² (Me-amd is N,N'-dimethylacetamidinate, C4H9N2)", "note": "Its own record lists doubts. ", "rev-vdW-DF2": -2.26, "r²SCAN+rVV10": -2.73, "optB88-vdW": -2.45, "RPBE": -0.44}, {"member": "CH3CH(CH2)CH3*, 4 in the cell, or 2.7 a nm² (CH3CH(CH2)CH3 is isobutyl, C4H9)", "note": "Its own record lists doubts. ", "rev-vdW-DF2": -3.5, "r²SCAN+rVV10": -4.25, "optB88-vdW": -3.67, "RPBE": -1.03}, {"member": "C2H5*, 9 in the cell, or 6.2 a nm²", "note": "Its own record lists doubts. ", "rev-vdW-DF2": -0.98, "r²SCAN+rVV10": -1.71, "optB88-vdW": -1.02, "RPBE": 1.83}, {"member": "CH3*, 10 in the cell, or 6.8 a nm²", "note": "Its own record lists doubts. ", "rev-vdW-DF2": -1.91, "r²SCAN+rVV10": -2.34, "optB88-vdW": -1.97, "RPBE": 0.27}, {"member": "Al*, 23 in the cell, or 15.7 a nm²", "note": "In DFT a rough band between a minimum of the reactants and one of the products showed no saddle above both, so the top is the highest minimum on it. Its own record lists doubts.", "rev-vdW-DF2": -3.28, "r²SCAN+rVV10": -3.9, "optB88-vdW": -3.34, "RPBE": -2.03}, {"member": "H*, 24 in the cell, or 16.4 a nm²", "note": "Its own record lists doubts. ", "rev-vdW-DF2": -3.05, "r²SCAN+rVV10": -3.48, "optB88-vdW": -3.16, "RPBE": -0.51}, {"member": "Cu*, 32 in the cell, or 21.9 a nm²", "note": "Its own record lists doubts. ", "r²SCAN+rVV10": -4.23, "optB88-vdW": -2.97, "RPBE": -1.25}]}]}